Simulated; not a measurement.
{"formula": "Y2SeS2", "space_group": "Immm", "property": "band gap under pressure", "method": {"name": "r²SCAN+rVV10, from cells of slightly less and more volume with the shape and atoms relaxed, at 0 K", "program": "dft", "known_error": "In our tests of r²SCAN on nine mostly stiff crystals without moments, the gap's dE/d ln V was on average 1.0 eV from the measured one and its dE/dP 7 meV per GPa, though a soft crystal's error per GPa can be many times that."}, "notes": ["The remaining notes are on the crystal's structure and ground state.", "The gap in r²SCAN+rVV10 is typically 20 to 30% too narrow, by our tests."], "structure": {"cell": {"a": 4.02, "b": 5.37, "c": 12.638}, "sites": [["Y", "4i", 0, 0, 0.1608], ["Se", "2b", 0, 0.5, 0.5], ["S", "4j", 0.5, 0, 0.306]], "relaxed_in": "r²SCAN+rVV10", "starting_structure": "a calculated one, made by putting other elements into a structure from the Materials Project or the Crystallography Open Database and relaxing it with the learned potential PET-OMat"}, "values": {"gap_slope_with_pressure_meV_per_GPa": -74.4, "gap_slope_with_log_volume_eV": 3.94, "least_direct_gap_slope_with_log_volume_eV": 2.17, "hydrostatic_bulk_modulus_GPa": 53.0}, "ground_state": {"method": "r²SCAN+rVV10", "program": "dft", "energy_above_hull_meV_per_atom": 14, "band_gap_eV": 2.16, "magnetic_order": "none"}, "notes_on_the_results": {"notes": ["With 2% less and more volume (steps of 0.02 in ln V), and the shape and atoms relaxed, the pressure changes by +1.09 and −1.03 GPa, which is a bulk modulus of 53.0 GPa. Each 1% of volume changes a by 0.28%, b by 0.16% and c by 0.56%.", "The r²SCAN+rVV10 gap changes by −81 meV when squeezed and by +76 meV when stretched, so dE/d ln V is 3.94 eV and dE/dP is −74.4 meV per GPa.", "The least direct gap changes by −44 meV when squeezed and by +43 meV when stretched, so its dE/d ln V is 2.17 eV and its dE/dP is −40.9 meV per GPa."]}, "run_times": {"this_property": ["r²SCAN+rVV10 relaxation in a fixed cell, 6 runs (5 atoms, 320 k-points): from 6 s (1 step) to 14 s (3 steps) on 16 vCPUs (AMD EPYC), summing to 62 s.", "r²SCAN+rVV10 single point with band energies, 3 runs (5 atoms, 72 k-points, bands at 43 k-points): 8 to 9 s each on 4 vCPUs (AMD EPYC), summing to 25 s.", "Together these used 18 vCPU-minutes."]}}